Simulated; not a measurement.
{"formula": "Sr3Au4Sb2", "space_group": "C2/m", "property": "Bader charges", "method": {"name": "r²SCAN+rVV10, with Bader's analysis of the density", "program": "our DFT code", "known_error": "In our tests on over 100 crystals, our DFT code's and VASP's mean charges of an element differed by 0.01 e in the median, and by about 0.3 e at most, in perchlorates, where our DFT code's match a calculation with all the electrons."}, "notes": ["Sites are numbered by element in the order of the structure's list, and are given only where an element's atoms differ by 0.05 e or more.", "A Bader charge is not an oxidation state: in a salt it's usually smaller, and in an alloy it also counts how the atoms share the space.", "Our own script averages the atoms' charges, and gives any maximum of the density on a bond between two like atoms of a non-metal or metalloid to those atoms.", "Electrons between the atoms, as in an electride, count as an atom's unless the density has a maximum there.", "The values leave out spin–orbit coupling."], "structure": {"cell": {"a": 11.693, "b": 4.676, "c": 9.249, "beta": 108.3}, "sites": [["Sr", "2a", 0, 0, 0], ["Sr", "4i", 0.337, 0, 0.3307], ["Au", "4i", 0.0552, 0, 0.3901], ["Au", "4i", 0.2776, 0, 0.9434], ["Sb", "4i", 0.3884, 0, 0.7201]], "relaxed_in": "r²SCAN+rVV10", "starting_structure": "a calculated one from the Alexandria database"}, "values": {"mean_charges_e": {"Sr": 1.46, "Au": -0.81, "Sb": -0.57}, "charges_of_unlike_sites_e": {"Au1": -0.84, "Au2": -0.77}, "mean_basin_volumes_Å3": {"Sr": 19.1, "Au": 29.3, "Sb": 32.8}}, "ground_state": {"method": "r²SCAN+rVV10", "program": "our DFT code", "energy_above_hull_meV_per_atom": 33, "magnetic_order": "none"}, "run_times": {"this_property": ["Our DFT code, r²SCAN+rVV10 single point with Bader charges (9 atoms, 450 k-points): 19 s on 16 vCPUs (AMD EPYC)."]}}